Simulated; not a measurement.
{"formula": "RbKNa2Te2", "space_group": "P4mm", "property": "Bader charges", "method": {"name": "r²SCAN+rVV10, with Bader's analysis of the density", "program": "our DFT code", "known_error": "In our tests on over 100 crystals, our DFT code's and VASP's mean charges of an element differed by 0.01 e in the median, and by about 0.3 e at most, in perchlorates, where our DFT code's match a calculation with all the electrons."}, "notes": ["A Bader charge is not an oxidation state: in a salt it's usually smaller, and in an alloy it also counts how the atoms share the space.", "Our own script averages the atoms' charges, and gives any maximum of the density on a bond between two like atoms of a non-metal or metalloid to those atoms.", "The values leave out spin–orbit coupling.", "The remaining notes are on the crystal's structure and ground state.", "The gap in r²SCAN+rVV10 is typically 20 to 30% too narrow, by our tests.", "With spin–orbit coupling a gap in r²SCAN+rVV10 is usually too narrow, so it needn't be nearer the real one than the gap without."], "structure": {"cell": {"a": 5.076, "c": 8.264}, "sites": [["Rb", "1a", 0, 0, 0], ["K", "1b", 0.5, 0.5, 0.3069], ["Na", "2c", 0.5, 0, 0.6535], ["Te", "1a", 0, 0, 0.4349], ["Te", "1b", 0.5, 0.5, 0.8732]], "relaxed_in": "r²SCAN+rVV10", "starting_structure": "a calculated one from the Open Quantum Materials Database"}, "values": {"mean_charges_e": {"Rb": 0.76, "K": 0.8, "Na": 0.81, "Te": -1.58}, "mean_basin_volumes_Å3": {"Rb": 31.8, "K": 25.8, "Na": 10.6, "Te": 66.5}}, "ground_state": {"method": "r²SCAN+rVV10", "program": "our DFT code", "energy_above_hull_meV_per_atom": 9, "magnetic_order": "none"}, "run_times": {"this_property": ["Our DFT code, r²SCAN+rVV10 single point with Bader charges (6 atoms, 192 k-points): 26 s on 4 vCPUs (Intel Xeon)."]}}